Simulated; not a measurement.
{"formula": "Zr3SiO8", "space_group": "I-42m", "property": "surface energy and band edges", "of": {"face": "(1 1 2)", "terminations": ["3 O, with O at 0.75 Å and Zr3Si at 0.92 Å beneath it as cut", "O, with O at 0.57 Å and 2 O at 0.77 Å beneath it as cut"]}, "method": {"name": "r²SCAN on a slab, with HSE06 for the band edges that are marked so", "program": "dft", "known_error": "In our tests on ten faces, ionisation energies were on average 0.4 eV off in HSE06 and 0.8 in r²SCAN, and up to 1.1 and 1.7 too low (MgO), and seven faces' affinities 0.3 and 0.4 eV off on average, and up to 0.9 and 1.2; the surface energy is untested."}, "notes": ["The band edges are the crystal's own, and leave out the face's states in the gap, which either side may hold.", "The cut breaks 13.6 Zr–O (2.03 to 2.49 Å) and 2.3 Si–O (1.66 Å) bonds per nm², for the two new faces together.", "The slab's two sides differ, so its energy and stress are their means, and any pair of numbers is in the order of the terminations.", "The slab is bare and stoichiometric. A learned potential (PET-OMat) chose its cut and starting positions, from which r²SCAN relaxed it, with its middle held. A reconstruction may have been missed.", "The remaining notes are on the crystal's structure and ground state.", "The gap in r²SCAN is typically 20 to 30% too narrow, by our tests."], "caution": "Some of these results are doubtful; see the notes after them.", "structure": {"cell": {"a": 4.966, "c": 10.455}, "sites": [["Zr", "2a", 0, 0, 0], ["Zr", "4d", 0, 0.5, 0.25], ["Si", "2b", 0, 0, 0.5], ["O", "8i", 0.1893, 0.1893, 0.1613], ["O", "8i", 0.201, 0.201, 0.4161]], "relaxed_in": "r²SCAN", "starting_structure": "a calculated one from the Open Quantum Materials Database", "slab": {"atoms": 72, "thickness_A": 17.5, "surface_cell": {"a": 6.3, "b": 7.02, "gamma": 90.0}}}, "values": {"mean_surface_energy_J_per_m2": 1.39, "ionisation_energy_eV": [8.4, 7.35], "electron_affinity_eV": [3.87, 2.82], "ionisation_energy_hse06_eV": [9.21, 8.06], "electron_affinity_hse06_eV": [3.55, 2.41], "filled_surface_states_above_valence_top_eV": 1.03, "empty_surface_states_below_conduction_bottom_eV": 0.29, "mean_tensile_surface_stress_averaged_over_directions_N_per_m": 2.4, "outer_atoms_move_out_from_slab_middle_A": [{"O": 0.02}, {"O": -0.2}]}, "ground_state": {"method": "r²SCAN", "program": "dft", "energy_above_hull_meV_per_atom": 47, "magnetic_order": "none"}, "notes_on_the_results": {"notes": ["Relaxing forms new Si–O bonds of 1.75 Å in place of severed ones.", "The surface energy isn't converged with thickness: a thinner slab gives 1.54 J/m².", "The face's states suggest that broken Si–O bonds are left dangling, and a face that rebonds can have a far lower energy and other band edges."]}, "run_times": {"this_property": ["The learned potential PET-OMat, first guess at the structure, which DFT may not use (12 atoms): 13 s on 4 vCPUs (Intel Xeon).", "The learned potential PET-OMat, screening and relaxations of candidate slabs, 3 runs (at most 128 atoms): from 2.6 min (1 face) to 8.6 min (12 faces) on 16 vCPUs (AMD EPYC), summing to 15 min.", "r²SCAN single point, 9 runs: from 5 s (12 atoms, 5×5×5 k-mesh) to 29 s (36 atoms, 25 k-points, cell with vacuum) on 4 vCPUs, summing to 2.6 min.", "r²SCAN single point, 6 runs (cell with vacuum): from 18 s (48 atoms, 12 k-points) to 36 s (60 atoms, 20 k-points) on 16 vCPUs (AMD EPYC), summing to 2.9 min.", "r²SCAN relaxation in a fixed cell, 6 runs (cell with vacuum): from 10 s (24 atoms, 16 k-points, 4 steps) to 50 s (72 atoms, 9 k-points, 7 steps) on 16 vCPUs, summing to 2.8 min.", "r²SCAN single point with band energies, 3 runs (cell with vacuum): from 20 s (36 atoms, 25 k-points, bands at 24 k-points) to 63 s (60 atoms, 20 k-points, bands at 29 k-points) on 16 vCPUs (AMD EPYC), summing to 2.2 min.", "r²SCAN single point with band energies (12 atoms, 75 k-points, bands at 1 k-point): 6 s on 4 vCPUs (AMD EPYC).", "HSE06 single point with band energies (12 atoms, 75 k-points, bands at 4 k-points): 21 s on 16 vCPUs (AMD EPYC).", "HSE06 single point, 3 runs (cell with vacuum): from 65 s (24 atoms, 9 k-points) to 5.8 min (48 atoms, 4 k-points) on 16 vCPUs (AMD EPYC), summing to 9.8 min.", "Together these used 8.9 vCPU-hours.", "These runs were for 3 cuts of its faces together."]}}